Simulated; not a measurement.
{"formula": "Hf2RuGa2", "space_group": "P4/mbm", "property": "electric field gradients and quadrupole couplings", "method": {"name": "r²SCAN", "program": "dft", "known_error": "In our tests on 74 crystals, none a known magnet or with a U, 83 quadrupole couplings lay typically 10% from the measured ones, but small ones can be far off, and in four salts with nearly degenerate d orbitals Fe's Mössbauer splittings were mostly 1.6 to 3 times too large."}, "notes": ["The gradients are for atoms at rest. Vzz is the tensor's principal value of largest size. A coupling is the size of eQVzz/h, for the isotope's tabulated quadrupole moment Q (Stone, IAEA, INDC(NDS)-0833, 2021).", "Spin–orbit coupling is left out, which can move the gradients at and beside Hf. In our tests it moved some heavy elements' by next to nothing, and Bi's in Bi₂Se₃ by over half.", "The gradients are those of the magnetic state, whose order, uneven filling of the orbitals or slight distortion can give a site a gradient or an asymmetry that the structure's symmetry forbids. Where it makes a site's atoms differ, the largest is given. An NQR line leaves out the hyperfine field of that order, which would split it.", "The remaining notes are on the crystal's structure and ground state.", "The magnetic orders were compared without spin–orbit coupling, which is strong on Ru, and can change which is lowest."], "caution": "Some of these results are doubtful; see the notes after them.", "structure": {"cell": {"a": 6.69, "c": 3.792}, "sites": [["Hf", "4g", 0.1735, 0.6735, 0], ["Ru", "2b", 0, 0, 0.5], ["Ga", "4h", 0.3692, 0.8692, 0.5]], "relaxed_in": "r²SCAN", "starting_structure": "a calculated one from the Alexandria database"}, "values": {"sites": {"Hf": {"Vzz_1e21_V_per_m2": -11.1, "asymmetry": 0.62, "isotope": "177Hf", "quadrupole_coupling_size_MHz": 904, "highest_NQR_line_MHz": 186}, "Ru": {"Vzz_1e21_V_per_m2": 11.2, "asymmetry": 0.0, "isotope": "101Ru", "quadrupole_coupling_size_MHz": 124, "highest_NQR_line_MHz": 37.3}, "Ga": {"Vzz_1e21_V_per_m2": 1.77, "asymmetry": 0.7, "Vzz_axis": "at right angles to c (towards a neighbouring Ga)", "isotope": "69Ga", "quadrupole_coupling_size_MHz": 7.31, "highest_NQR_line_MHz": 3.94}}}, "ground_state": {"method": "r²SCAN", "program": "dft", "energy_above_hull_meV_per_atom": 45, "magnetic_order": "ferromagnetic", "kind_of_order_is_decided_in_this_method": false}, "notes_on_the_results": {"notes": ["By Löwdin's projections, Ga's p orbital along the axis of Vzz holds 0.80 electrons, and the two across it 0.89 each on average. These counts move charge from anions to cations, so they compare only between sites with like neighbours, and to about 0.03 electron. In our tests an imbalance of under 0.2 electron followed the gradient poorly.", "At Hf and Ru, a coarser mesh of k-points may change the gradient by up to a quarter, or by 0.04 × 10²¹ V/m² where it is small.", "The remaining notes are on the crystal's structure and ground state.", "The magnetic order is undecided, since the lowest states are too close to rank with confidence. DFT often gives a metal weak moments that the real one lacks, so this one's may not be real."]}, "run_times": {"this_property": ["r²SCAN single point with electric field gradients, 2 runs (10 atoms, spin-polarised): 29 s (1,078 k-points) and 53 s (2,160 k-points) on 16 vCPUs (AMD EPYC).", "r²SCAN single point (10 atoms, 504 k-points, spin-polarised): 84 s on 4 vCPUs (AMD EPYC).", "Together these used 27 vCPU-minutes."]}}